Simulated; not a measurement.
{"formula": "AgZnInSe3", "space_group": "Cm", "property": "quasiparticle band gap", "method": {"name": "G₀W₀ from r²SCAN with the DFT code's correction for the incomplete basis, without phonons or spin–orbit coupling, but for the values that name the coupling", "program": "The DFT code, with the basis correction from", "known_error": "In our tests on 29 compounds of Ag, G₀W₀ from r²SCAN with the basis correction and the self-energy's diagonal alone missed 16 measured band gaps by 0.2 eV on average (by 7% in the median) and by 0.4 at worst, and was too wide in 4 and too narrow in 12. It lay from 0.27 eV below to 0.70 eV above the 13 measured optical gaps, which excitons can lower, and differed from them by 9% in the median. Spin–orbit coupling was included in those tests."}, "notes": ["For the gap with spin–orbit coupling, each band edge is moved as the coupling moves it in r²SCAN.", "Coordinates of k are in the reciprocal axes of the conventional cell."], "caution": "Some of these results are doubtful; see the notes after them.", "structure": {"cell": {"a": 13.861, "b": 4.132, "c": 5.985, "beta": 115.6}, "sites": [["Ag", "2a", 0, 0, 0], ["Zn", "2a", 0.3405, 0, 0.3465], ["In", "2a", 0.6696, 0, 0.6629], ["Se", "2a", 0.1792, 0, 0.9424], ["Se", "2a", 0.496, 0, 0.2661], ["Se", "2a", 0.8344, 0, 0.5642]], "relaxed_in": "r²SCAN+rVV10", "starting_structure": "a calculated one, made by putting other elements into a structure from the Materials Project or the Crystallography Open Database and relaxing it with the learned potential PET-OMat"}, "values": {"band_gap_eV": 1.18, "gap_type": "direct, or nearly so", "valence_top_at": "Γ", "conduction_bottom_at": "Γ", "least_direct_gap_eV": 1.18, "numerical_error_eV": 0.25, "quasiparticle_weight_at_valence_top": 0.75, "quasiparticle_weight_at_conduction_bottom": 0.78, "gap_between_the_same_states_in_r²SCAN_eV": 0.42, "gap_between_the_same_states_with_bare_exchange_eV": 6.4, "band_gap_with_spin_orbit_eV": 1.16, "least_direct_gap_with_spin_orbit_eV": 1.16}, "ground_state": {"method": "r²SCAN+rVV10", "program": "dft", "energy_above_hull_meV_per_atom": 18, "band_gap_eV": 0.37, "magnetic_order": "none"}, "notes_on_the_results": {"notes": ["G₀W₀ starts from r²SCAN without rVV10, whose gap on this structure is 0.41 eV.", "Other k-points, in another valley or along a flat band, lie so near an edge in energy that whether the gap is direct is too close to tell. Taken at face value, the valence band is about as high at the zone-boundary point k = (1, 0, 0) as at Γ.", "In r²SCAN+rVV10 the valence-band top is at the zone-boundary point k = (1, 0, 0), where G₀W₀'s band is too near its own top to tell which is higher.", "On 288 k-points, with the screening and the empty bands cut off at 100 eV, G₀W₀'s gap is an unconverged 0.91 eV between the final edge states. Extrapolating the mesh, from 72 and 288 points, changes that by +0.04 eV. The DFT code's own correction for the incomplete basis, taken from two further runs on 72 k-points, one without it and one with it and with the program's own choice of bands and screening cutoff, changes it by +0.23 eV. The numerical error is about ±0.25 eV, mostly from the basis. The basis's share of that error isn't measured for this crystal, but is taken as 40% of the correction, and at least 0.25 eV.", "The compact d levels of Ag and Zn converge very slowly with the basis in GW, so where they form a band edge, the gap rests on the DFT code's correction for that basis, and may be off by a few tenths of an eV. Its accuracy isn't established for Zn, where the error may be larger.", "Spin–orbit coupling changes r²SCAN's gap by under 0.02 eV.", "As is usual, this G₀W₀ takes only the self-energy's diagonal, and linearises the quasiparticle equation. The weights Z are from the runs without the basis correction.", "The DFT code gives the quasiparticle levels and their correction for the basis, and our own scripts extrapolate them in k-points and interpolate them onto a denser mesh of k-points."]}, "run_times": {"this_property": ["G₀W₀@r²SCAN quasiparticle energies with their ground state, 2 runs (6 atoms, 397 bands, 100 eV screening cutoff): 20 s (48 k-points) and 21 s (72 k-points) on 16 vCPUs (AMD EPYC).", "G₀W₀@r²SCAN quasiparticle energies with their ground state (6 atoms, 288 k-points, 397 bands, 100 eV screening cutoff): 1.7 min on 60 vCPUs (Intel Xeon).", "r²SCAN+rVV10 single point with band energies, 2 runs (6 atoms, 144 k-points): 13 s (bands at 27 k-points) and 19 s (bands at 74 k-points) on 4 vCPUs (AMD EPYC).", "G₀W₀@r²SCAN quasiparticle energies without the basis correction, with their ground state (6 atoms, 72 k-points, 397 bands, 100 eV screening cutoff): 71 s on 4 vCPUs (Intel Xeon).", "G₀W₀@r²SCAN quasiparticle energies with the basis correction, with their ground state (6 atoms, 72 k-points, 255 bands, 100 eV screening cutoff): 69 s on 4 vCPUs (Intel Xeon).", "r²SCAN single point, 2 runs (6 atoms): 14 s (64 k-points) and 22 s (243 k-points) on 4 vCPUs (AMD EPYC).", "r²SCAN single point with band energies (6 atoms, 144 k-points, bands at 283 k-points): 15 s on 16 vCPUs (AMD EPYC).", "r²SCAN single point with band energies (6 atoms, 144 k-points, bands at 10 k-points): 14 s on 4 vCPUs (AMD EPYC).", "r²SCAN+SOC single point with band energies (6 atoms, 120 k-points, with a search for the band edges over many further k-points): 14 s on 16 vCPUs (AMD EPYC).", "Together these used 2.2 vCPU-hours."]}}